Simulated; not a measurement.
{"formula": "Ag3Mn4ZrO12", "space_group": "Im-3", "property": "optical response and colour of a metal", "method": {"name": "r²SCAN+U (U = 1.7 eV on Mn)", "program": "dft", "known_error": "In our tests on 21 metals, its reflectance near 633 nm missed the measured one by 4 percentage points in the median, but by 19 to 28 in copper, TiN and AuAl₂, and in an earlier test by 38 in VN."}, "notes": ["The spectrum is that of independent particles, without local fields or spin–orbit coupling. The free electrons' damping isn't calculated, but taken as 0.1 eV. The transitions between bands are smeared by 0.1 eV, and their lifetimes, which would smooth peaks and dips, are left out.", "A reflectance is a flat surface's at normal incidence, and the colour is that of its mirror reflection in daylight. They and ε are means over polarisations. The film is free-standing and has that mean ε, and the sunlight is AM1.5G. The sphere is far smaller than the wavelength, and a value for a range is a mean over photon energy.", "These are the figures of the magnetic order that is given, and can change much with that order. The plasma energy and colour can be far off if the moments are false.", "The lowest plasmon is taken as the first energy at which ε₁ rises through zero with an ε₂ under 2, or under 5 if that zero is sharp.", "The remaining notes are on the crystal's structure and ground state.", "r²SCAN+U can choose the wrong magnetic order, or give one to a crystal that really has none."], "caution": "The crystal's structure or ground state is in some doubt; see the notes after the results.", "values": {"unscreened_plasma_energy_of_free_electrons_eV": 2.58, "lowest_plasmon_eV": null, "interband_onset_eV": null, "reflectance_percent": {"450 nm": 30, "550 nm": 31, "633 nm": 29, "650 nm": 28}, "permittivity_at_633_nm": {"ε1": 7.8, "ε2": 5.9}, "interband_ε2": {"0.5 eV": 16, "0.75 eV": 17, "1 eV": 6.6, "1.25 eV": 2.8, "1.5 eV": 2.3, "2 eV": 6.2, "3 eV": 6.7, "5 eV": 4.8}, "colour_CIELAB": {"L*": 62, "a*": -3, "b*": 1, "C*": 3}, "sunlight_absorbed_by_an_opaque_piece_percent": 67, "daylight_through_a_10_nm_film_percent": 49, "absorption_of_a_small_sphere_in_water_um2_per_um3": {"400 to 700 nm": 15, "700 to 1350 nm": 12}, "mean_interband_ε2_from_800_to_2500_nm": 8.5}, "structure": {"cell": {"a": 7.444}, "sites": [["Ag", "6b", 0, 0.5, 0.5], ["Mn", "8c", 0.25, 0.25, 0.25], ["Zr", "2a", 0, 0, 0], ["O", "24g", 0, 0.1823, 0.2751]], "relaxed_in": "r²SCAN+U (U = 1.7 eV on Mn)", "starting_structure": "a calculated one from the Open Quantum Materials Database"}, "ground_state": {"method": "r²SCAN+U", "program": "dft", "energy_above_hull_meV_per_atom": 118, "magnetic_order": "ferrimagnetic"}, "notes_on_the_results": {"notes": ["The mean ε₁ first rises through zero at 1.23 eV, but with an ε₂ of 3.2 that is too damped to count as a plasmon. With such a loss a zero counts only if its width is under a fifth of its energy, and this one's width is 0.31 eV. The mean ε has no plasmon up to 24 eV.", "Up to 8 eV, the mean ε₂ of the transitions between bands has local peaks of 8.1 at 2.4 eV and 7.9 at 5.8 eV. It is already over 1 at 0.3 eV, the lowest energy that is looked at, so no onset is given.", "Between 0.5 and 5 eV, a small sphere of it in water absorbs with its most prominent peak at 1.14 eV, where its cross-section for each volume is 27 μm² per μm³ and ε is −2.2 + 4.1i. By 5 eV that cross-section has risen further, to 35. The sphere's plasmon needs ε₁ near −3.5 and a small ε₂.", "The remaining notes are on the crystal's structure and ground state.", "The crystal comes out as a metal with its U, which suits insulators: a U favours moments, and an order of charges or orbitals that would open a gap can be missed."]}, "run_times": {"this_property": ["r²SCAN+U single point with independent-particle optics (20 atoms, 8×8×8 k-mesh, 204 bands, k·p interpolation between the k-points, spin-polarised): 31 s on 16 vCPUs (AMD EPYC)."]}}